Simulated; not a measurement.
{"material": "Si₀.₅₆₂₅Ge₀.₄₃₇₅/Si on Ge(001)", "family": "junctions of silicon, germanium and tin", "design": {"substrate": "Ge", "face": "001", "first": "Si0.5625Ge0.4375", "second": "Si"}, "junction": "Si₀.₅₆₂₅Ge₀.₄₃₇₅/Si on Ge(001)", "substrate": "Ge", "face": "001", "method": "VASP. Each layer is strained to the substrate's lattice and relaxed in r²SCAN+rVV10. Its band edges are HSE06's, plus the shift that spin–orbit coupling gives the valence edge in r²SCAN. A superlattice of the two, relaxed in r²SCAN, lines them up. An alloy's conduction edge is the centre of its lowest unfolded valley. Its valence edge comes from the centre of its cell's three top levels, split again by the standard three-band formula, with its parents' calculated splitting under this strain and the cell's own strength of spin–orbit coupling.", "check_against_measurements": {"summary": "Against 19 measured junctions on (001), the barrier for holes missed by 0.10 eV on average, which passed narrowly. Most were measured by only one laboratory each, 17 have pure silicon as one side, and only three differ in tin, by up to 10%. The four barriers for electrons all join silicon to alloys with at most 35% germanium, so those in germanium-rich or tin alloys are unchecked, as are junctions of germanium with its tin alloys, the (110) face and the gaps.", "properties": {"barrier for holes": {"bar": "met", "least_change_taken_as_resolved": "0.2 eV"}, "barrier for electrons": {"bar": "missed, with only four measured junctions against the six needed, though those were 0.05 eV off on average", "least_change_taken_as_resolved": "0.2 eV"}}}, "limits": "The atoms are at rest and the interfaces abrupt. Each layer is taken as coherent and uniform, whether or not it could be grown so. This method's gaps are mostly too small, by up to about 0.3 eV in cubic III–V compounds, 0.5 in cubic II–VI ones and 0.9 in ZnO, so it can close a narrow gap that is really open. Against the centre of the top levels in cells of 256 atoms, in r²SCAN without spin–orbit coupling, an alloy's valence edge was mostly within 0.04 eV, but up to 0.12 too low in alloys of very unlike anions, whose highest, partly localised level lay up to 0.18 above it. The small cell also mixes the valleys, so the conduction edge can lie 0.3 eV above the cell's lowest level, and is then uncertain by about 0.1.", "definition": "A barrier is the step in energy that a carrier meets in passing from the first layer into the second, as the mean of the superlattice's two interfaces. For electrons it is the second layer's conduction edge less the first's, and for holes the first layer's valence edge less the second's.", "barriers_eV": {"HSE06": {"electrons": -0.378, "holes": 0.193}, "HSE06 with spin–orbit coupling": {"electrons": -0.378, "holes": 0.207}}, "alignment_as_calculated": "of type II, with electrons in the second layer and holes in the first, whose edges lie 0.26 eV apart", "first_layer": {"material": "Si0.5625Ge0.4375", "cell": "one special quasirandom structure of 32 atoms", "unstrained_a_by_Vegards_law_A": 5.527, "mean_strain_in_plane_percent": 2.23, "strain_along_growth_axis_percent": -1.86, "mean_tensile_stress_in_plane_GPa": 3.7, "mean_bond_lengths_A": {"Ge–Ge": 2.46, "Si–Ge": 2.42, "Si–Si": 2.38}, "band_gap_eV": {"HSE06": 0.655, "HSE06 with spin–orbit coupling": 0.64}, "HSE06_valleys_above_conduction_edge_eV": {"Δ": [0.39, 0.39, 0.0], "X": [0.48, 0.5, 0.18], "L": [0.58, 0.58, 0.58, 0.58], "Γ": [1.54]}, "splitting_of_top_two_valence_bands_from_its_parents_under_this_strain_eV": 0.25, "small_cells_own_highest_level_above_the_valence_edge_eV": -0.009, "structure_before_relaxing": {"cell_A": [[7.99, 0.0, 0.0], [0.0, 7.99, 0.0], [0.0, 0.0, 10.828]], "symbols": ["Si", "Si", "Ge", "Si", "Si", "Si", "Ge", "Si", "Ge", "Si", "Si", "Si", "Ge", "Ge", "Si", "Ge", "Si", "Si", "Si", "Si", "Si", "Ge", "Si", "Ge", "Ge", "Ge", "Si", "Ge", "Ge", "Ge", "Si", "Ge"], "positions_A": [[0.0, 0.0, 0.677], [1.998, 0.0, 2.03], [1.998, 1.998, 3.384], [0.0, 1.998, 4.737], [0.0, 0.0, 6.091], [1.998, 0.0, 7.444], [1.998, 1.998, 8.797], [0.0, 1.998, 10.151], [0.0, 3.995, 0.677], [1.998, 3.995, 2.03], [1.998, 5.993, 3.384], [0.0, 5.993, 4.737], [0.0, 3.995, 6.091], [1.998, 3.995, 7.444], [1.998, 5.993, 8.797], [0.0, 5.993, 10.151], [3.995, 0.0, 0.677], [5.993, 0.0, 2.03], [5.993, 1.998, 3.384], [3.995, 1.998, 4.737], [3.995, 0.0, 6.091], [5.993, 0.0, 7.444], [5.993, 1.998, 8.797], [3.995, 1.998, 10.151], [3.995, 3.995, 0.677], [5.993, 3.995, 2.03], [5.993, 5.993, 3.384], [3.995, 5.993, 4.737], [3.995, 3.995, 6.091], [5.993, 3.995, 7.444], [5.993, 5.993, 8.797], [3.995, 5.993, 10.151]]}, "structure_after_relaxing": {"cell_A": [[7.99, 0.0, 0.0], [0.0, 7.99, 0.0], [0.0, 0.0, 10.849]], "symbols": ["Si", "Si", "Ge", "Si", "Si", "Si", "Ge", "Si", "Ge", "Si", "Si", "Si", "Ge", "Ge", "Si", "Ge", "Si", "Si", "Si", "Si", "Si", "Ge", "Si", "Ge", "Ge", "Ge", "Si", "Ge", "Ge", "Ge", "Si", "Ge"], "positions_A": [[-0.007, 0.021, 0.703], [1.99, -0.018, 2.013], [1.998, 1.982, 3.39], [-0.017, 1.96, 4.741], [0.022, -0.006, 6.075], [1.991, -0.017, 7.414], [1.967, 1.953, 8.815], [-0.018, 1.96, 10.189], [0.023, 3.972, 0.678], [1.989, 4.013, 2.064], [1.968, 6.008, 3.361], [0.002, 6.031, 4.712], [-0.009, 4.003, 6.048], [1.989, 4.015, 7.467], [1.997, 6.037, 8.786], [0.003, 6.031, 10.158], [4.001, -0.007, 0.729], [5.999, 0.002, 2.041], [5.993, 1.951, 3.419], [4.013, 1.959, 4.743], [3.974, 0.021, 6.102], [6.001, 0.003, 7.442], [6.022, 1.981, 8.843], [4.015, 1.961, 10.191], [3.973, 4.005, 0.707], [6.002, 3.992, 2.097], [6.021, 6.037, 3.391], [3.992, 6.03, 4.714], [4.004, 3.971, 6.078], [6.002, 3.991, 7.499], [5.993, 6.008, 8.814], [3.992, 6.033, 10.158]]}}, "second_layer": {"material": "Si", "cell": "four atoms", "unstrained_a_by_Vegards_law_A": 5.432, "mean_strain_in_plane_percent": 4.01, "strain_along_growth_axis_percent": -3.08, "mean_tensile_stress_in_plane_GPa": 6.6, "mean_bond_lengths_A": {"Si–Si": 2.392}, "band_gap_eV": {"HSE06": 0.469, "HSE06 with spin–orbit coupling": 0.469}, "HSE06_valleys_above_conduction_edge_eV": {"Δ": [0.65, 0.65, -0.0], "X": [0.78, 0.78, 0.22], "L": [1.11, 1.11, 1.11, 1.11], "Γ": [2.34]}, "r2SCAN_splitting_of_top_two_valence_bands_eV": 0.465, "structure_before_relaxing": {"cell_A": [[3.995, 0.0, 0.0], [0.0, 3.995, 0.0], [0.0, 0.0, 5.235]], "symbols": ["Si", "Si", "Si", "Si"], "positions_A": [[0.0, 0.0, 0.654], [1.998, 0.0, 1.963], [1.998, 1.998, 3.272], [0.0, 1.998, 4.58]]}, "structure_after_relaxing": {"cell_A": [[3.995, 0.0, 0.0], [0.0, 3.995, 0.0], [0.0, 0.0, 5.265]], "symbols": ["Si", "Si", "Si", "Si"], "positions_A": [[-0.0, 0.0, 0.658], [1.998, -0.0, 1.974], [1.998, 1.998, 3.29], [0.0, 1.998, 4.607]]}}, "superlattice_before_relaxing": {"cell_A": [[7.99, 0.0, 0.0], [0.0, 7.99, 0.0], [0.0, 0.0, 32.067]], "symbols": ["Si", "Si", "Ge", "Si", "Si", "Si", "Ge", "Si", "Ge", "Si", "Si", "Si", "Ge", "Ge", "Si", "Ge", "Si", "Si", "Si", "Si", "Si", "Ge", "Si", "Ge", "Ge", "Ge", "Si", "Ge", "Ge", "Ge", "Si", "Ge", "Si", "Si", "Ge", "Si", "Ge", "Si", "Si", "Si", "Si", "Si", "Si", "Si", "Ge", "Ge", "Si", "Ge", "Si", "Si", "Si", "Si", "Si", "Si", "Si", "Si", "Si", "Si", "Si", "Si", "Si", "Si", "Si", "Si", "Si", "Si", "Si", "Si", "Si", "Si", "Si", "Si", "Si", "Si", "Si", "Si", "Si", "Si", "Si", "Si", "Si", "Si", "Si", "Si", "Si", "Si", "Si", "Si", "Si", "Si", "Si", "Si", "Si", "Si", "Si", "Si"], "positions_A": [[7.983, 0.021, 0.703], [1.99, 7.973, 2.013], [1.998, 1.982, 3.39], [7.973, 1.96, 4.741], [0.022, 7.984, 6.075], [1.991, 7.973, 7.414], [1.967, 1.953, 8.815], [7.972, 1.96, 10.189], [0.023, 3.972, 0.678], [1.989, 4.013, 2.064], [1.968, 6.008, 3.361], [0.002, 6.031, 4.712], [7.981, 4.003, 6.048], [1.989, 4.015, 7.467], [1.997, 6.037, 8.786], [0.003, 6.031, 10.158], [4.001, 7.983, 0.729], [5.999, 0.002, 2.041], [5.993, 1.951, 3.419], [4.013, 1.959, 4.743], [3.974, 0.021, 6.102], [6.001, 0.003, 7.442], [6.022, 1.981, 8.843], [4.015, 1.961, 10.191], [3.973, 4.005, 0.707], [6.002, 3.992, 2.097], [6.021, 6.037, 3.391], [3.992, 6.03, 4.714], [4.004, 3.971, 6.078], [6.002, 3.991, 7.499], [5.993, 6.008, 8.814], [3.992, 6.033, 10.158], [7.983, 0.021, 11.552], [1.99, 7.973, 12.862], [1.998, 1.982, 14.239], [7.973, 1.96, 15.59], [0.023, 3.972, 11.527], [1.989, 4.013, 12.913], [1.968, 6.008, 14.21], [0.002, 6.031, 15.561], [4.001, 7.983, 11.578], [5.999, 0.002, 12.89], [5.993, 1.951, 14.268], [4.013, 1.959, 15.592], [3.973, 4.005, 11.556], [6.002, 3.992, 12.946], [6.021, 6.037, 14.239], [3.992, 6.03, 15.562], [7.99, 7.99, 16.931], [1.998, 7.99, 18.248], [1.998, 1.998, 19.564], [7.99, 1.998, 20.88], [7.99, 7.99, 22.196], [1.998, 7.99, 23.512], [1.998, 1.998, 24.828], [7.99, 1.998, 26.145], [7.99, 7.99, 27.461], [1.998, 7.99, 28.777], [1.998, 1.998, 30.093], [7.99, 1.998, 31.409], [7.99, 3.995, 16.931], [1.998, 3.995, 18.248], [1.998, 5.993, 19.564], [7.99, 5.993, 20.88], [7.99, 3.995, 22.196], [1.998, 3.995, 23.512], [1.998, 5.993, 24.828], [7.99, 5.993, 26.145], [7.99, 3.995, 27.461], [1.998, 3.995, 28.777], [1.998, 5.993, 30.093], [7.99, 5.993, 31.409], [3.995, 7.99, 16.931], [5.993, 7.99, 18.248], [5.993, 1.998, 19.564], [3.995, 1.998, 20.88], [3.995, 7.99, 22.196], [5.993, 7.99, 23.512], [5.993, 1.998, 24.828], [3.995, 1.998, 26.145], [3.995, 7.99, 27.461], [5.993, 7.99, 28.777], [5.993, 1.998, 30.093], [3.995, 1.998, 31.409], [3.995, 3.995, 16.931], [5.993, 3.995, 18.248], [5.993, 5.993, 19.564], [3.995, 5.993, 20.88], [3.995, 3.995, 22.196], [5.993, 3.995, 23.512], [5.993, 5.993, 24.828], [3.995, 5.993, 26.145], [3.995, 3.995, 27.461], [5.993, 3.995, 28.777], [5.993, 5.993, 30.093], [3.995, 5.993, 31.409]]}, "superlattice_after_relaxing": {"cell_A": [[7.99, 0.0, 0.0], [0.0, 7.99, 0.0], [0.0, 0.0, 32.067]], "symbols": ["Si", "Si", "Ge", "Si", "Si", "Si", "Ge", "Si", "Ge", "Si", "Si", "Si", "Ge", "Ge", "Si", "Ge", "Si", "Si", "Si", "Si", "Si", "Ge", "Si", "Ge", "Ge", "Ge", "Si", "Ge", "Ge", "Ge", "Si", "Ge", "Si", "Si", "Ge", "Si", "Ge", "Si", "Si", "Si", "Si", "Si", "Si", "Si", "Ge", "Ge", "Si", "Ge", "Si", "Si", "Si", "Si", "Si", "Si", "Si", "Si", "Si", "Si", "Si", "Si", "Si", "Si", "Si", "Si", "Si", "Si", "Si", "Si", "Si", "Si", "Si", "Si", "Si", "Si", "Si", "Si", "Si", "Si", "Si", "Si", "Si", "Si", "Si", "Si", "Si", "Si", "Si", "Si", "Si", "Si", "Si", "Si", "Si", "Si", "Si", "Si"], "positions_A": [[7.988, 0.0, 0.686], [1.994, 7.967, 2.0], [1.998, 1.98, 3.379], [7.974, 1.958, 4.734], [0.022, 7.983, 6.07], [1.991, 7.973, 7.411], [1.967, 1.949, 8.818], [7.973, 1.956, 10.196], [0.022, 3.992, 0.678], [1.994, 4.016, 2.06], [1.973, 6.008, 3.358], [0.001, 6.033, 4.702], [7.981, 4.003, 6.042], [1.989, 4.015, 7.468], [1.997, 6.041, 8.787], [0.004, 6.036, 10.164], [3.998, 7.986, 0.693], [5.997, 0.003, 2.021], [5.994, 1.947, 3.411], [4.013, 1.956, 4.737], [3.975, 0.022, 6.101], [6.002, 0.004, 7.442], [6.024, 1.978, 8.849], [4.015, 1.958, 10.198], [3.974, 3.999, 0.688], [5.998, 3.988, 2.093], [6.017, 6.039, 3.379], [3.994, 6.032, 4.714], [4.006, 3.969, 6.077], [6.004, 3.99, 7.503], [5.994, 6.011, 8.818], [3.991, 6.038, 10.164], [7.983, 0.022, 11.568], [1.989, 7.974, 12.882], [1.997, 1.991, 14.256], [7.968, 1.989, 15.607], [0.024, 3.973, 11.528], [1.988, 4.014, 12.918], [1.965, 6.002, 14.223], [0.004, 6.002, 15.587], [4.001, 7.983, 11.596], [6.0, 0.001, 12.914], [5.993, 1.966, 14.277], [4.017, 1.99, 15.609], [3.97, 4.007, 11.558], [6.002, 3.995, 12.943], [6.023, 6.025, 14.256], [3.989, 6.002, 15.578], [7.991, 7.988, 16.923], [1.994, 7.995, 18.247], [1.992, 2.001, 19.561], [7.989, 1.999, 20.88], [7.991, 7.989, 22.193], [1.998, 7.99, 23.511], [1.997, 1.999, 24.828], [7.99, 2.0, 26.145], [7.989, 7.991, 27.457], [1.999, 7.99, 28.766], [2.0, 1.985, 30.095], [7.995, 1.968, 31.409], [7.986, 3.998, 16.906], [1.994, 3.991, 18.23], [1.997, 5.99, 19.552], [7.991, 5.991, 20.874], [7.99, 3.997, 22.194], [1.998, 3.995, 23.51], [1.998, 5.991, 24.829], [7.989, 5.99, 26.146], [7.99, 3.994, 27.47], [1.998, 3.995, 28.791], [1.998, 6.005, 30.098], [7.988, 6.02, 31.41], [3.993, 8.011, 16.942], [5.996, 7.989, 18.245], [5.997, 1.999, 19.558], [3.995, 1.999, 20.872], [3.994, 7.991, 22.19], [5.992, 7.99, 23.51], [5.992, 1.999, 24.826], [3.995, 2.0, 26.144], [3.996, 7.99, 27.455], [5.991, 7.992, 28.774], [5.99, 1.99, 30.104], [3.991, 1.969, 31.42], [3.999, 3.976, 16.924], [5.996, 3.997, 18.238], [5.992, 5.992, 19.56], [3.993, 5.991, 20.873], [3.995, 3.995, 22.192], [5.992, 3.996, 23.509], [5.992, 5.991, 24.827], [3.996, 5.99, 26.145], [3.995, 3.995, 27.469], [5.992, 3.993, 28.789], [5.993, 6.0, 30.096], [3.997, 6.021, 31.411]]}, "run_times": ["r²SCAN+rVV10 relaxation of a strained layer in VASP, 2 runs (4 to 32 atoms): 81 to 1,375 s each on 16 vCPUs (AMD EPYC).", "r²SCAN and HSE06 levels of a strained layer in VASP, 2 runs (4 to 32 atoms): 28 to 1,214 s each on 16 vCPUs (Intel Xeon).", "r²SCAN levels of a strained layer, without and with spin–orbit coupling, in VASP, 2 runs (4 to 32 atoms): 25 to 579 s each on 16 vCPUs (AMD EPYC).", "r²SCAN relaxation of the superlattice in VASP (96 atoms): 591 s on 60 vCPUs (AMD EPYC)."]}